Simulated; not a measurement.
{"series": "Wet etching by H₂O₂, as an oxidant, with 3 further water molecules: MF with three M′H₃ groups, one of which leaves", "what_changes": "the elements M and M′", "about": "These values are gathered from the members' own records, and the series may have further members that aren't given here. A pair of members is compared in the methods that have both. The methods disagree on it if two put it in opposite orders, each by more than any stated margin, and it's otherwise too close to tell if one is within that margin. Signs are counted likewise. A percentage is null where the mean size is within the margin. Agreement between methods doesn't show that they're right.", "quantities": [{"quantity": "the free-energy barrier at 25 °C, in kJ/mol, as the largest rise from the separate reactants, their complex or an intermediate", "methods_and_checks": ["Each cluster is a free molecule, whose name gives the bond that breaks after a dash, or as atoms 1 and 2 of its SMILES, and one step's rate isn't a film's etch rate. The functionals' values are def2-TZVPD single points by PySCF 2.15.1, in SMD water unless another continuum is named, on B3LYP-D4's structures, which a learned potential proposed, and with B3LYP-D4's vibrations. Any CCSD(T) is Psi4 1.11's DLPNO, with MP2's correction to the basis limit and ωB97M-V's solvation. The separate reactants are the cluster alone, and the etchant with its waters, each at 1 mol/L but for water, which is pure. Every method's barrier is along the path whose top is the lowest found by ωB97M-V, though it may start from a minimum beside that path, and every method's highest free energy is on that same path, which needn't be the lowest by the other methods. These calculations missed their check against measurements. ωB97M-V's barriers are 13 kJ/mol (17%) off on average for molecules in water, and order 49 of 53 clearly different pairs rightly, but its differences are about as far off as the measured ones are large. Against films' etch rates it's 27 kJ/mol (30%) off for Si, Ge and their compounds, and 44 (54%) too low for metals' oxides. It orders only 24 of 35 clear pairs of films rightly, and wrongly makes nitride faster than silica in dilute HF, and Ge slower than Si in H₂O₂.", "In our oxidations by peroxides, ωB97M-V is on average 14 kJ/mol (about 12% of the barrier) above CCSD(T) at 100 highest saddles whose O–O is over 1.7 Å, by up to 49, but on average level with it at 292 shorter ones. So a barrier with a long O–O is probably too high, and its choice between two mechanisms with unlike O–O lengths is unreliable.", "The products' complex is the lowest oxidised form that was found, which may lie further steps beyond the last saddle."], "members": [{"member": "Si(SiH₃)₂F–SiH₃", "note": "Oxidation in several steps.", "ωB97M-V": 73.3, "PBE0-D3(BJ)": 64.4, "r²SCAN-D4": 41.5, "LC-ωPBE-D3(BJ)": 87.3, "ωB97M-V in C-PCM": 84.1}, {"member": "Si(GeH₃)₂F–GeH₃", "note": "Oxidation in several steps.", "ωB97M-V": 89.3, "PBE0-D3(BJ)": 84.2, "r²SCAN-D4": 54.6, "LC-ωPBE-D3(BJ)": 108.3, "ωB97M-V in C-PCM": 84.5}, {"member": "Ge(SiH₃)₂F–SiH₃", "note": "Oxidation in several steps.", "ωB97M-V": 102.9, "PBE0-D3(BJ)": 96.0, "r²SCAN-D4": 74.0, "LC-ωPBE-D3(BJ)": 122.5, "ωB97M-V in C-PCM": 108.9}, {"member": "Ge(GeH₃)₂F–GeH₃", "note": "Oxidation in several steps.", "ωB97M-V": 133.7, "PBE0-D3(BJ)": 123.4, "r²SCAN-D4": 88.5, "LC-ωPBE-D3(BJ)": 155.9, "ωB97M-V in C-PCM": 137.1}], "agreement": {"margin": 4.0, "all methods": {"on_each_member's_sign": {"agree": 4, "disagree": 0}, "on_each_pair's_order": {"agree": 5, "disagree": 0, "too_close_to_tell": 1}}, "PBE0-D3(BJ) against ωB97M-V": {"on_each_member's_sign": {"agree": 4, "disagree": 0}, "on_each_pair's_order": {"agree": 6, "disagree": 0}, "mean_difference": -7.8, "mean_absolute_difference_as_percent_of_the_mean_size": 7.8, "mean_absolute_difference_in_changes_between_members_as_percent_of_their_mean_size": 9.0}, "r²SCAN-D4 against ωB97M-V": {"on_each_member's_sign": {"agree": 4, "disagree": 0}, "on_each_pair's_order": {"agree": 6, "disagree": 0}, "mean_difference": -35.1, "mean_absolute_difference_as_percent_of_the_mean_size": 35.2, "mean_absolute_difference_in_changes_between_members_as_percent_of_their_mean_size": 26.6}, "LC-ωPBE-D3(BJ) against ωB97M-V": {"on_each_member's_sign": {"agree": 4, "disagree": 0}, "on_each_pair's_order": {"agree": 6, "disagree": 0}, "mean_difference": 18.7, "mean_absolute_difference_as_percent_of_the_mean_size": 18.7, "mean_absolute_difference_in_changes_between_members_as_percent_of_their_mean_size": 12.9}, "ωB97M-V in C-PCM against ωB97M-V": {"on_each_member's_sign": {"agree": 4, "disagree": 0}, "on_each_pair's_order": {"agree": 5, "disagree": 0, "too_close_to_tell": 1}, "mean_difference": 3.85, "mean_absolute_difference_as_percent_of_the_mean_size": 6.3, "mean_absolute_difference_in_changes_between_members_as_percent_of_their_mean_size": 25.4}}}, {"quantity": "the path's highest free energy above the separate reactants at 25 °C, in kJ/mol", "methods_and_checks": ["Each cluster is a free molecule, whose name gives the bond that breaks after a dash, or as atoms 1 and 2 of its SMILES, and one step's rate isn't a film's etch rate. The functionals' values are def2-TZVPD single points by PySCF 2.15.1, in SMD water unless another continuum is named, on B3LYP-D4's structures, which a learned potential proposed, and with B3LYP-D4's vibrations. Any CCSD(T) is Psi4 1.11's DLPNO, with MP2's correction to the basis limit and ωB97M-V's solvation. The separate reactants are the cluster alone, and the etchant with its waters, each at 1 mol/L but for water, which is pure. Every method's barrier is along the path whose top is the lowest found by ωB97M-V, though it may start from a minimum beside that path, and every method's highest free energy is on that same path, which needn't be the lowest by the other methods. These calculations missed their check against measurements. ωB97M-V's barriers are 13 kJ/mol (17%) off on average for molecules in water, and order 49 of 53 clearly different pairs rightly, but its differences are about as far off as the measured ones are large. Against films' etch rates it's 27 kJ/mol (30%) off for Si, Ge and their compounds, and 44 (54%) too low for metals' oxides. It orders only 24 of 35 clear pairs of films rightly, and wrongly makes nitride faster than silica in dilute HF, and Ge slower than Si in H₂O₂.", "In our oxidations by peroxides, ωB97M-V is on average 14 kJ/mol (about 12% of the barrier) above CCSD(T) at 100 highest saddles whose O–O is over 1.7 Å, by up to 49, but on average level with it at 292 shorter ones. So a barrier with a long O–O is probably too high, and its choice between two mechanisms with unlike O–O lengths is unreliable.", "The products' complex is the lowest oxidised form that was found, which may lie further steps beyond the last saddle."], "members": [{"member": "Si(SiH₃)₂F–SiH₃", "ωB97M-V": 73.3, "PBE0-D3(BJ)": 64.4, "r²SCAN-D4": 41.5, "LC-ωPBE-D3(BJ)": 87.3, "ωB97M-V in C-PCM": 84.1}, {"member": "Si(GeH₃)₂F–GeH₃", "ωB97M-V": 89.3, "PBE0-D3(BJ)": 84.2, "r²SCAN-D4": 54.6, "LC-ωPBE-D3(BJ)": 108.3, "ωB97M-V in C-PCM": 84.5}, {"member": "Ge(SiH₃)₂F–SiH₃", "ωB97M-V": 102.9, "PBE0-D3(BJ)": 96.0, "r²SCAN-D4": 74.0, "LC-ωPBE-D3(BJ)": 122.5, "ωB97M-V in C-PCM": 108.9}, {"member": "Ge(GeH₃)₂F–GeH₃", "ωB97M-V": 133.7, "PBE0-D3(BJ)": 123.4, "r²SCAN-D4": 88.5, "LC-ωPBE-D3(BJ)": 155.9, "ωB97M-V in C-PCM": 137.1}], "agreement": {"margin": 4.0, "all methods": {"on_each_member's_sign": {"agree": 4, "disagree": 0}, "on_each_pair's_order": {"agree": 5, "disagree": 0, "too_close_to_tell": 1}}, "PBE0-D3(BJ) against ωB97M-V": {"on_each_member's_sign": {"agree": 4, "disagree": 0}, "on_each_pair's_order": {"agree": 6, "disagree": 0}, "mean_difference": -7.8, "mean_absolute_difference_as_percent_of_the_mean_size": 7.8, "mean_absolute_difference_in_changes_between_members_as_percent_of_their_mean_size": 9.0}, "r²SCAN-D4 against ωB97M-V": {"on_each_member's_sign": {"agree": 4, "disagree": 0}, "on_each_pair's_order": {"agree": 6, "disagree": 0}, "mean_difference": -35.1, "mean_absolute_difference_as_percent_of_the_mean_size": 35.2, "mean_absolute_difference_in_changes_between_members_as_percent_of_their_mean_size": 26.6}, "LC-ωPBE-D3(BJ) against ωB97M-V": {"on_each_member's_sign": {"agree": 4, "disagree": 0}, "on_each_pair's_order": {"agree": 6, "disagree": 0}, "mean_difference": 18.7, "mean_absolute_difference_as_percent_of_the_mean_size": 18.7, "mean_absolute_difference_in_changes_between_members_as_percent_of_their_mean_size": 12.9}, "ωB97M-V in C-PCM against ωB97M-V": {"on_each_member's_sign": {"agree": 4, "disagree": 0}, "on_each_pair's_order": {"agree": 5, "disagree": 0, "too_close_to_tell": 1}, "mean_difference": 3.85, "mean_absolute_difference_as_percent_of_the_mean_size": 6.3, "mean_absolute_difference_in_changes_between_members_as_percent_of_their_mean_size": 25.4}}}, {"quantity": "the free energy of the whole reaction with the neutral reagent, between separate molecules with no explicit water at 25 °C, in kJ/mol", "methods_and_checks": ["Each cluster is a free molecule, whose name gives the bond that breaks after a dash, or as atoms 1 and 2 of its SMILES, and one step's rate isn't a film's etch rate. The functionals' values are def2-TZVPD single points by PySCF 2.15.1, in SMD water unless another continuum is named, on B3LYP-D4's structures, which a learned potential proposed, and with B3LYP-D4's vibrations. Any CCSD(T) is Psi4 1.11's DLPNO, with MP2's correction to the basis limit and ωB97M-V's solvation. The separate reactants are the cluster alone, and the etchant with its waters, each at 1 mol/L but for water, which is pure.", "Against eight measured equilibria, ωB97M-V's net reactions are 28 kJ/mol (109%) too favourable for the four in which HF replaces a borate's OH, and 6 (47%) off on average for the rest."], "members": [{"member": "Si(SiH₃)₂F–SiH₃", "ωB97M-V": -517.8, "PBE0-D3(BJ)": -490.4, "r²SCAN-D4": -504.8, "LC-ωPBE-D3(BJ)": -506.5, "CCSD(T)": -526.7, "ωB97M-V in C-PCM": -520.0}, {"member": "Si(GeH₃)₂F–GeH₃", "ωB97M-V": -448.8, "PBE0-D3(BJ)": -426.3, "r²SCAN-D4": -438.0, "LC-ωPBE-D3(BJ)": -442.1, "CCSD(T)": -454.6, "ωB97M-V in C-PCM": -446.6}, {"member": "Ge(SiH₃)₂F–SiH₃", "ωB97M-V": -439.1, "PBE0-D3(BJ)": -416.8, "r²SCAN-D4": -429.5, "LC-ωPBE-D3(BJ)": -431.5, "CCSD(T)": -445.9, "ωB97M-V in C-PCM": -438.6}, {"member": "Ge(GeH₃)₂F–GeH₃", "ωB97M-V": -366.3, "PBE0-D3(BJ)": -349.1, "r²SCAN-D4": -360.2, "LC-ωPBE-D3(BJ)": -363.7, "CCSD(T)": -371.9, "ωB97M-V in C-PCM": -361.5}], "agreement": {"margin": 4.0, "all methods": {"on_each_member's_sign": {"agree": 4, "disagree": 0}, "on_each_pair's_order": {"agree": 6, "disagree": 0}}, "PBE0-D3(BJ) against ωB97M-V": {"on_each_member's_sign": {"agree": 4, "disagree": 0}, "on_each_pair's_order": {"agree": 6, "disagree": 0}, "mean_difference": 22.3, "mean_absolute_difference_as_percent_of_the_mean_size": 5.0, "mean_absolute_difference_in_changes_between_members_as_percent_of_their_mean_size": 6.6}, "r²SCAN-D4 against ωB97M-V": {"on_each_member's_sign": {"agree": 4, "disagree": 0}, "on_each_pair's_order": {"agree": 6, "disagree": 0}, "mean_difference": 9.88, "mean_absolute_difference_as_percent_of_the_mean_size": 2.2, "mean_absolute_difference_in_changes_between_members_as_percent_of_their_mean_size": 4.7}, "LC-ωPBE-D3(BJ) against ωB97M-V": {"on_each_member's_sign": {"agree": 4, "disagree": 0}, "on_each_pair's_order": {"agree": 6, "disagree": 0}, "mean_difference": 7.05, "mean_absolute_difference_as_percent_of_the_mean_size": 1.6, "mean_absolute_difference_in_changes_between_members_as_percent_of_their_mean_size": 5.8}, "CCSD(T) against ωB97M-V": {"on_each_member's_sign": {"agree": 4, "disagree": 0}, "on_each_pair's_order": {"agree": 6, "disagree": 0}, "mean_difference": -6.78, "mean_absolute_difference_as_percent_of_the_mean_size": 1.5, "mean_absolute_difference_in_changes_between_members_as_percent_of_their_mean_size": 2.3}, "ωB97M-V in C-PCM against ωB97M-V": {"on_each_member's_sign": {"agree": 4, "disagree": 0}, "on_each_pair's_order": {"agree": 6, "disagree": 0}, "mean_difference": 1.32, "mean_absolute_difference_as_percent_of_the_mean_size": 0.5, "mean_absolute_difference_in_changes_between_members_as_percent_of_their_mean_size": 4.9}}}]}